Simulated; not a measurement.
{"material": "amorphous Si₅₂C₄₀N₈ at 2.439 g/cm³", "family": "covalent amorphous films", "design": {"base": "Si", "second": "N", "second_percent": 8, "third": "C", "third_percent": 40, "fourth": null, "fourth_percent": 0, "packing": 93}, "nominal_atomic_percent": {"C": 40.0, "N": 8.0, "Si": 52.0}, "method": "One cell of this glass, which learned potentials quenched from the melt and DFT then relaxed. One cell's values scatter about the glass's. Springs hindered gas molecules from forming while it was hot, and where there is Si they also hinder any O from bonding to C or H. The density is an input. So fast a quench leaves far more dangling bonds than a real film has, and the composition may really crystallise or unmix. VASP then calculated the cells in r²SCAN+rVV10 at one k-point, without spin. A cell counts as relaxed if no force is over 0.15 eV/Å. A learned potential proposes how the ions follow a strain or a field, and directions in which it slides are pinned. That can leave one cell's modulus a fifth too high. The moduli are Voigt's averages, an upper bound. Neighbours are counted within 0.4 Å of the sum of their covalent radii but not across four-membered rings, and their means are over the atoms other than hydrogen. The mean bond length averages each kind of bond's median, and leaves out bonds to hydrogen. The formation energy is from the elements' crystals and molecules, whose runs had their own cutoff and k-meshes, with no correction. The electrons' responses are plain r²SCAN's. The spectrum is of independent electrons on a finer mesh, with the empty bands raised by HSE06's shift. The index is at 633 nm, from ε∞ in a finite field, with that spectrum's dispersion. A defect's absorption can pull a cell's index below √ε∞.", "check_against_measurements": {"summary": "Against measurements on deposited films, at their measured densities, this method's mean error, and its root-mean-square error in a change, were: Young's modulus 15% high and 31% (9 cases, and 4 with no value); index 31% high and 76% (10 cases, and 7 with no value); dielectric constant κ 4% low and 23% (13 cases, and 1 with no value). Over amorphous materials of all sorts, they were 1% high and 2% for 50 bond lengths, and 1% high and 13% for 53 coordination numbers. The index did no better than predicting no change. No formation energy or thermal conductivity was compared.", "properties": {"Young's modulus": {"bar": "missed, with an error in a change of 31%, against a bar of 22% and 143% for predicting no change", "least_change_taken_as_resolved": "37%"}, "dielectric constant κ": {"bar": "missed, with an error in a change of 23%, against a bar of 15% and 40% for predicting no change", "least_change_taken_as_resolved": "27%"}, "mean bond length": {"bar": "missed, with an error in a change of 2.7% among films, against a bar of 2% and 22% for predicting no change", "least_change_taken_as_resolved": "4%"}, "mean coordination number": {"bar": "missed, with an error in a change of 13% (15% among films), against a bar of 10% and 69% for predicting no change", "least_change_taken_as_resolved": "17%"}}, "failed": {"refractive index": "an error in a change of 76%, against a bar of 3.5% and 18% for predicting no change"}}, "atoms_in_the_cell": {"C": 40, "N": 8, "Si": 52}, "density_g_per_cm3": 2.439, "youngs_modulus_gpa": 201.727, "mean_coordination": 3.8, "mean_bond_length_angstrom": 1.958, "formation_energy_ev_per_atom": 0.127, "pressure_gpa": -14.405, "static_dielectric_constant": 12.789, "refractive_index": 2.97, "bulk_modulus_gpa": 84.945, "shear_modulus_gpa": 91.345, "electronic_dielectric_constant": 7.516, "hse06_gap_between_levels_at_gamma_ev": 1.287, "failures": [], "structure_from_the_learned_potential": {"cubic_cell_side_angstrom": 11.181, "positions_angstrom": {"C": [[4.661, 0.82, 6.717], [0.392, 4.078, 7.773], [4.606, 1.493, 2.734], [7.531, 6.651, 1.502], [9.841, 6.926, 6.324], [2.342, 11.004, 4.734], [7.654, 5.26, 4.467], [10.33, 1.523, 0.803], [5.269, 4.669, 2.856], [7.173, 5.465, 7.365], [7.782, 0.369, 2.195], [3.611, 0.366, 10.99], [8.417, 10.75, 10.183], [10.389, 6.665, 2.903], [2.251, 0.271, 8.167], [5.29, 7.852, 3.246], [1.832, 1.492, 1.957], [3.097, 6.422, 4.288], [8.308, 8.787, 4.057], [0.626, 9.166, 7.902], [10.265, 1.113, 8.533], [3.009, 8.752, 10.027], [0.539, 7.226, 0.05], [2.525, 5.255, 9.657], [5.953, 9.216, 0.375], [8.764, 3.532, 2.762], [4.25, 6.649, 0.86], [6.314, 9.535, 8.47], [5.237, 7.097, 9.043], [3.633, 8.886, 6.654], [1.883, 5.161, 2.027], [10.897, 10.409, 2.956], [0.305, 4.793, 4.55], [0.673, 4.417, 1.312], [1.443, 2.36, 10.258], [9.218, 3.285, 6.17], [0.643, 10.629, 10.993], [5.852, 10.626, 4.73], [3.164, 3.185, 4.454], [1.933, 8.553, 2.121]], "N": [[6.707, 7.954, 5.997], [6.573, 2.21, 4.587], [9.024, 9.744, 7.179], [1.041, 2.232, 5.944], [1.569, 6.629, 7.051], [0.958, 8.141, 4.856], [3.792, 3.347, 0.449], [7.603, 0.89, 7.233]], "Si": [[3.64, 1.652, 1.12], [2.746, 1.413, 3.606], [5.831, 7.595, 1.457], [2.117, 4.823, 3.895], [9.108, 10.053, 2.845], [10.324, 6.934, 9.939], [6.196, 0.701, 3.347], [0.921, 5.441, 10.775], [2.412, 9.53, 8.186], [1.497, 8.903, 0.08], [6.43, 8.878, 4.399], [10.21, 4.662, 9.025], [4.921, 3.055, 3.736], [2.398, 7.539, 5.741], [8.972, 1.859, 7.386], [3.065, 3.362, 9.996], [4.917, 6.112, 4.157], [6.622, 5.851, 8.991], [1.95, 5.07, 7.748], [0.83, 6.989, 1.887], [11.105, 3.57, 6.0], [8.015, 6.726, 10.748], [3.464, 7.553, 2.611], [6.283, 0.883, 6.021], [4.029, 10.588, 5.674], [5.346, 8.365, 7.486], [1.216, 0.52, 6.291], [8.063, 3.492, 4.609], [10.955, 6.717, 4.745], [0.144, 2.634, 8.953], [10.685, 10.497, 7.416], [1.165, 9.517, 3.704], [7.555, 10.356, 0.568], [3.704, 6.914, 10.145], [0.057, 7.488, 7.616], [8.914, 1.876, 1.877], [8.928, 5.174, 7.091], [10.077, 0.325, 10.386], [6.451, 8.397, 9.88], [3.857, 4.869, 1.419], [3.541, 1.646, 7.873], [2.61, 3.104, 6.263], [7.813, 10.509, 8.343], [0.768, 2.605, 0.833], [8.606, 8.429, 6.021], [1.973, 0.531, 10.061], [8.806, 7.651, 2.55], [6.615, 6.082, 5.74], [0.405, 0.215, 1.576], [7.219, 5.075, 2.685], [10.457, 4.705, 2.804], [4.323, 9.958, 10.805]]}}, "structure_relaxed_by_dft": {"cubic_cell_side_angstrom": 11.181, "positions_angstrom": {"C": [[4.695, 0.783, 6.745], [0.36, 4.11, 7.776], [4.598, 1.484, 2.734], [7.522, 6.621, 1.507], [9.844, 6.9, 6.329], [2.346, 11.004, 4.746], [7.658, 5.27, 4.481], [10.323, 1.537, 0.784], [5.278, 4.658, 2.861], [7.211, 5.49, 7.378], [7.802, 0.327, 2.194], [3.603, 0.374, 10.978], [8.411, 10.748, 10.165], [10.377, 6.681, 2.895], [2.243, 0.266, 8.157], [5.301, 7.848, 3.254], [1.832, 1.495, 1.955], [3.103, 6.429, 4.273], [8.328, 8.791, 4.092], [0.641, 9.157, 7.88], [10.253, 1.146, 8.554], [3.007, 8.749, 10.022], [0.518, 7.238, 0.042], [2.508, 5.257, 9.659], [5.938, 9.197, 0.361], [8.772, 3.533, 2.772], [4.243, 6.652, 0.879], [6.324, 9.509, 8.462], [5.211, 7.077, 9.028], [3.644, 8.867, 6.64], [1.88, 5.176, 2.031], [10.888, 10.458, 2.985], [0.297, 4.792, 4.537], [0.674, 4.435, 1.313], [1.439, 2.382, 10.251], [9.214, 3.306, 6.189], [0.624, 10.626, 10.983], [5.853, 10.618, 4.723], [3.165, 3.192, 4.466], [1.92, 8.574, 2.11]], "N": [[6.709, 7.949, 6.012], [6.574, 2.195, 4.569], [9.041, 9.724, 7.171], [1.046, 2.242, 5.958], [1.569, 6.627, 7.037], [0.96, 8.127, 4.838], [3.773, 3.353, 0.472], [7.629, 0.858, 7.208]], "Si": [[3.623, 1.648, 1.131], [2.752, 1.408, 3.624], [5.831, 7.579, 1.467], [2.116, 4.82, 3.903], [9.113, 10.065, 2.892], [10.305, 6.972, 9.943], [6.194, 0.694, 3.345], [0.912, 5.439, 10.788], [2.429, 9.514, 8.167], [1.499, 8.913, 0.068], [6.438, 8.88, 4.408], [10.187, 4.674, 9.095], [4.922, 3.037, 3.745], [2.404, 7.546, 5.738], [8.96, 1.872, 7.413], [3.07, 3.369, 10.006], [4.927, 6.11, 4.149], [6.624, 5.876, 8.98], [1.943, 5.065, 7.741], [0.824, 6.99, 1.891], [11.106, 3.57, 5.996], [8.025, 6.704, 10.763], [3.452, 7.576, 2.618], [6.283, 0.858, 6.016], [4.047, 10.591, 5.678], [5.348, 8.357, 7.465], [1.228, 0.527, 6.286], [8.072, 3.506, 4.613], [10.953, 6.709, 4.733], [0.147, 2.652, 8.943], [10.703, 10.479, 7.378], [1.167, 9.528, 3.71], [7.53, 10.335, 0.524], [3.683, 6.908, 10.157], [0.062, 7.491, 7.592], [8.926, 1.87, 1.88], [8.982, 5.194, 7.085], [10.078, 0.33, 10.38], [6.433, 8.38, 9.864], [3.854, 4.866, 1.444], [3.572, 1.63, 7.88], [2.634, 3.105, 6.291], [7.819, 10.49, 8.315], [0.766, 2.617, 0.836], [8.608, 8.41, 6.03], [1.95, 0.536, 10.052], [8.807, 7.688, 2.523], [6.622, 6.093, 5.745], [0.398, 0.229, 1.562], [7.221, 5.058, 2.696], [10.447, 4.723, 2.808], [4.3, 9.952, 10.799]]}}, "run_times": ["melt and quenches on learned NEPs in LAMMPS, and an anneal on PET-MAD-S 1.6, 6 runs (100 atoms): 2,176 to 3,932 s each on 4 vCPUs (AMD EPYC, Intel Xeon).", "r²SCAN+rVV10 relaxation in VASP, 6 runs (100 atoms): 337 to 972 s each on 16 vCPUs (AMD EPYC).", "r²SCAN response to a field in VASP, 4 runs (100 atoms): 668 to 1,720 s each on 16 vCPUs (AMD EPYC, Intel Xeon).", "r²SCAN response to a field in VASP (again, by damped steps, as the Born charges had missed their sum rule) (100 atoms): 4,449 s on 16 vCPUs (AMD EPYC).", "r²SCAN+rVV10 force constants in VASP, 4 runs (100 atoms): 529 to 720 s each on 16 vCPUs (AMD EPYC).", "r²SCAN+rVV10 elastic constants in VASP, 6 runs (100 atoms): 598 to 1,206 s each on 16 vCPUs (AMD EPYC, Intel Xeon).", "HSE06 levels in VASP, 4 runs (100 atoms): 91 to 117 s each on 16 vCPUs (AMD EPYC).", "r²SCAN optical spectrum in VASP, 4 runs (100 atoms): 465 to 512 s each on 16 vCPUs (AMD EPYC)."]}